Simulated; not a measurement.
{"formula": "KCr3(SO4)2(OH)6", "space_group": "R-3m", "property": "band gap and magnetic moments under pressure", "method": {"name": "r²SCAN+U (U = 1 eV on Cr), from cells of slightly less and more volume with the shape and atoms relaxed, at 0 K", "program": "dft", "known_error": "In our tests of r²SCAN on nine mostly stiff crystals without moments, the gap's dE/d ln V was on average 1.0 eV from the measured one and its dE/dP 7 meV per GPa, though a soft crystal's error per GPa can be many times that, and those tests say nothing of a magnet's slopes."}, "notes": ["The remaining notes are on the crystal's structure and ground state.", "In our tests on oxides, the gap in r²SCAN with a U missed measured ones by 0.5 eV on average, and was about as often too wide as too narrow.", "r²SCAN+U can choose the wrong magnetic order, or give one to a crystal that really has none."], "caution": "Some of these results are doubtful; see the notes after them.", "values": {"gap_slope_with_pressure_meV_per_GPa": 3.0, "gap_slope_with_log_volume_eV": -0.15, "least_direct_gap_slope_with_log_volume_eV": -0.22, "log_moment_slope_with_log_volume": 0.08, "hydrostatic_bulk_modulus_GPa": 51.1}, "structure": {"cell": {"a": 7.244, "c": 17.184}, "sites": [["K", "3a", 0, 0, 0], ["Cr", "9d", 0.5, 0, 0.5], ["H", "18h", 0.1358, 0.8642, 0.5557], ["S", "6c", 0, 0, 0.3055], ["O", "6c", 0, 0, 0.3904], ["O", "18h", 0.1119, 0.8881, 0.7232], ["O", "18h", 0.1277, 0.8723, 0.1354]], "relaxed_in": "r²SCAN+U (U = 1 eV on Cr)", "starting_structure": "a calculated one from the Materials Project"}, "ground_state": {"method": "r²SCAN+U", "program": "dft", "energy_above_hull_meV_per_atom": 0, "band_gap_eV": 2.8, "magnetic_order": "ferrimagnetic", "kind_of_order_is_decided_in_this_method": false}, "notes_on_the_results": {"notes": ["With 2% less and more volume (steps of 0.02 in ln V), and the shape and atoms relaxed, in the same magnetic order, the pressure changes by +1.10 and −0.94 GPa, which is a bulk modulus of 51.1 GPa. Each 1% of volume changes a by 0.16% and c by 0.68%.", "The r²SCAN+U gap changes by +4 meV when squeezed and by −2 meV when stretched, so dE/d ln V is −0.15 eV and dE/dP is 3.0 meV per GPa.", "The least direct gap changes by +5 meV when squeezed and by −4 meV when stretched, so its dE/d ln V is −0.22 eV and its dE/dP is 4.4 meV per GPa.", "The integral of the spin density's size, which is 0.36 μB per atom, changes by −0.16% when squeezed and by +0.15% when stretched, so d ln m/d ln V is 0.08. The net moment doesn't change.", "A slope of under 1 eV in the volume is within the method's error, so even its sign is unsure.", "The remaining notes are on the crystal's structure and ground state.", "The magnetic order is undecided, since the lowest states are too close to rank with confidence.", "The gap depends on the order: in r²SCAN+U and on the same k-points, another state, with opposed spins and no net moment, has a gap that is 0.29 eV wider."]}, "run_times": {"this_property": ["r²SCAN+U relaxation in a fixed cell, 7 runs (26 atoms, 175 k-points, spin-polarised): from 35 s (2 steps) to 79 s (5 steps) on 16 vCPUs (AMD EPYC), summing to 6.6 min.", "r²SCAN+U single point with band energies, 3 runs (26 atoms, 175 k-points, bands at 26 k-points, spin-polarised): 19 to 35 s each on 16 vCPUs (AMD EPYC), summing to 74 s.", "Together these used 2.1 vCPU-hours."]}}